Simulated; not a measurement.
{"formula": "Na2ZnP2O7", "space_group": "P4_2/mnm", "property": "dielectric response", "method": {"name": "r²SCAN perturbation theory, at 0 K", "program": "dft", "known_error": "In our tests against measurements, in r²SCAN, electronic permittivities of main-group and closed-shell compounds were typically 4% too high (65 crystals)."}, "notes": ["The indices and the reflectance, at normal incidence, hold well below the gap and above the vibrations, and the polarisability is by Clausius and Mossotti's relation. A single permittivity is a mean over directions, and the single index and the reflectance follow from the mean electronic permittivity. The principal indices are listed lowest first, and the birefringence is their spread.", "Tensors have x along a and y in the plane of a and b, and a Born tensor is that of the atom at its site's listed position, with a row for each direction of the field. An element's sites are numbered in the structure's order.", "The listed frequencies are harmonic, at Γ and transverse, with each degenerate set given once, and a negative one is imaginary. Stability away from Γ wasn't calculated.", "The remaining notes are on the crystal's structure and ground state.", "A real form can lie above another if it is made at high pressure or temperature. DFT can also misrank two forms, as r²SCAN puts rutile above anatase, and hcp Co above bcc.", "The gap in r²SCAN is typically 20 to 30% too narrow, by our tests."], "caution": "The crystal's structure or ground state is in some doubt; see the notes after the results.", "structure": {"cell": {"a": 7.717, "c": 10.242}, "sites": [["Na", "4f", 0.1442, 0.1442, 0], ["Na", "4g", 0.3066, 0.6934, 0], ["Zn", "4d", 0, 0.5, 0.25], ["P", "8j", 0.3612, 0.3612, 0.2096], ["O", "4e", 0, 0, 0.3476], ["O", "8j", 0.3633, 0.3633, 0.3561], ["O", "16k", 0.0808, 0.692, 0.3547]], "relaxed_in": "r²SCAN", "starting_structure": "a calculated one from the Materials Project"}, "values": {"static_permittivity": null, "electronic_permittivity": 2.4, "ionic_permittivity": null, "refractive_index": 1.55, "principal_refractive_indices": [1.502, 1.574, 1.574], "birefringence": 0.072, "reflectance_below_the_gap": 0.047, "electronic_polarisability_Å3_per_formula_unit": 11.6, "static_permittivity_tensor": null, "electronic_permittivity_tensor": [[2.48, 0, 0], [0, 2.48, 0], [0, 0, 2.26]], "born_charges_e": [{"site": "Na1", "mean": 1.16, "tensor": [[1.08, 0.1, 0], [0.1, 1.08, 0], [0, 0, 1.33]]}, {"site": "Na2", "mean": 1.15, "tensor": [[1.06, -0.07, 0], [-0.07, 1.06, 0], [0, 0, 1.31]]}, {"site": "Zn", "mean": 2.03, "tensor": [[2.38, -0.06, 0], [0.06, 2.38, 0], [0, 0, 1.34]]}, {"site": "P", "mean": 3.2, "tensor": [[3.52, 0.07, -0.07], [0.07, 3.52, -0.07], [0.02, 0.02, 2.56]]}, {"site": "O1", "mean": -1.78, "tensor": [[-2.15, 1.21, 0], [1.21, -2.15, 0], [0, 0, -1.04]]}, {"site": "O2", "mean": -1.37, "tensor": [[-1.19, 0, 0.06], [0, -1.19, 0.06], [-0.03, -0.03, -1.75]]}, {"site": "O3", "mean": -1.55, "tensor": [[-1.27, -0.35, 0.04], [-0.43, -2.24, 0.18], [0.02, 0.07, -1.14]]}], "infrared_active_frequencies_cm-1": [-66, 66, 101, 108, 124, 140, 140, 144, 158, 182, 189, 217, 265, 317, 318, 331, 488, 492, 516, 553, 616, 630, 692, 919, 1015, 1025, 1079, 1177, 1179], "permittivity_that_each_adds": null, "other_optical_frequencies_cm-1": [-91, 19, 24, 31, 78, 78, 83, 88, 91, 104, 107, 113, 118, 127, 138, 141, 145, 146, 146, 150, 160, 161, 162, 179, 196, 206, 210, 211, 227, 227, 234, 235, 238, 240, 254, 301, 308, 311, 322, 324, 436, 460, 469, 470, 486, 496, 499, 501, 509, 510, 511, 513, 515, 545, 593, 628, 638, 653, 685, 704, 716, 905, 1010, 1030, 1038, 1041, 1059, 1063, 1078, 1129, 1153, 1161, 1167, 1192, 1241], "highest_polar_longitudinal_frequency_cm-1": 1235}, "ground_state": {"method": "r²SCAN", "program": "dft", "energy_above_hull_meV_per_atom": 9, "magnetic_order": "none"}, "notes_on_the_results": {"notes": ["The static permittivity is too unsure to count as a result. A vibration at Γ is imaginary, at 91i cm⁻¹, so in r²SCAN the crystal would distort, unless zero-point motion or heat holds it. The ions' response holds only at a minimum. Moving the atoms along the vibration at 91i cm⁻¹ would lower the space group to P2_1/c or C2/m, or further, depending on how its components are combined. From the electrons and the real vibrations alone, the static permittivity would be 9.17 in the plane of a and b and 5.57 along c, with a mean of 7.97. That leaves out a polar vibration that came out imaginary or at zero, so a real crystal's value may be far higher for a field along that vibration's dipole.", "The lowest optical vibration's kinetic energy is 92% O, and the highest one's 55% O and 45% P.", "By site, the lowest vibration's kinetic energy is 61% O3 and 30% O1.", "The structure's symmetry forbids piezoelectricity.", "The remaining notes are on the crystal's structure and ground state.", "The crystal lies 9 meV per atom above another structure of this formula, one from the Materials Project in space group P2_1/c."]}, "run_times": {"this_property": ["r²SCAN DFPT Γ-point phonons, permittivity and Born charges with their ground state (48 atoms, 3×3×3 k-mesh, further k-points of its own for the field's response): 3.6 min on 16 vCPUs (Intel Xeon)."]}}